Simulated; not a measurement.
{"formula": "InS", "space_group": "I4/mmm", "property": "point defect", "of": {"defect": "S vacancy"}, "method": {"name": "DD-RSH-CAM supercell at one k-point, with the atoms held where r²SCAN left them after a search in PBEsol, and corrected for its size", "program": "VASP 6.6.1, with our DFT code for the band gap and the permittivities, and pydefect 0.10.1 for the correction", "known_error": "Seven anion vacancies' levels were 0.2 eV from measured ones on average."}, "notes": ["Charges from +2 to −2 were calculated, in a supercell of 48 atoms whose images lie 11.3 Å apart. There, at one mean-value k-point, away from Γ, VASP relaxed 15 defect structures with PBEsol, and then, with r²SCAN, the best at each charge that the defect held. A relaxation stops, often at its first step in the second functional, once it is predicted to gain under 4 meV more in the first or 8 meV in the second, and that gain is counted. One that runs out of steps may have up to 50 meV left. The size correction (after Kumagai and Oba) uses a static permittivity of 18 to over 200 by axis.", "A shallow level's depth isn't the hybrid's own, since the model takes its mass and permittivity from the study in r²SCAN."], "caution": "Some of these results are doubtful; see the notes after them.", "structure": {"cell": {"a": 3.981, "c": 11.272}, "sites": [["In", "4e", 0, 0, 0.124], ["S", "4e", 0, 0, 0.3481]], "relaxed_in": "r²SCAN", "starting_structure": "a calculated one from the Materials Cloud three-dimensional crystals database, as copied in the data set Massive Atomic Diversity"}, "values": {"host_band_gap_eV": 0.67, "stable_charges": [2, 1, 0], "transition_levels": [{"charges": "+2/+1", "above_valence_band_eV": 0.67, "below_conduction_band_eV": 0.0, "kind": "shallow donor"}, {"charges": "+1/0", "above_valence_band_eV": 0.67, "below_conduction_band_eV": 0.0, "kind": "shallow donor"}]}, "ground_state": {"method": "r²SCAN", "program": "our DFT code", "energy_above_hull_meV_per_atom": 44, "magnetic_order": "none"}, "notes_on_the_results": {"notes": ["VASP then ran DD-RSH-CAM on three of the defect's structures and on the perfect cell, with the atoms held. Those are the states that were stable in r²SCAN or might become so, and the hybrid hasn't tested any other charge. The valence-band top is the perfect cell's highest level, moved by r²SCAN's step from its k-point to the true top, and the gap of 0.7 eV is DD-RSH-CAM's by our DFT code. DD-RSH-CAM's share of exact exchange falls from 100% at short range to 9% at long range, which is the inverse of the crystal's electronic permittivity, and is half way between at 0.4 Å.", "As the Fermi level rises through the gap, the defect's charge goes from +2 to +1, then 0. (+2/+1) is shallow: no deeper state of its electron was found, and a hydrogen-like model with a calculated band mass of 0.34 free-electron masses binds it by under 0.01 eV. (+1/0) is shallow: no deeper state of its electron was found, and a hydrogen-like model with a calculated band mass of 0.34 free-electron masses binds it by under 0.01 eV. No negative state was found to be stable in the gap.", "Counting from the valence-band top, the study from r²SCAN's energies, in HSE06's gap of 0.6 eV, has (+2/+1) shallow, under 0.01 eV from the conduction-band bottom by a hydrogen-like model; (+1/0) shallow, under 0.01 eV from the conduction-band bottom by a hydrogen-like model.", "At a charge of +2, its 5 nearest In (at first 2.53 to 2.83 Å away) move by 0.1 to 0.4 Å outwards.", "No search was made for a distortion that traps its electron on the host's atoms, and one so light is taken to stay free.", "The remaining notes are on the crystal's structure and ground state.", "The crystal lies 44 meV per atom above another structure of this formula, one built by analogy with a form of InSe, in space group P6_3/mmc.", "Another structure of this formula, a measured one (COD 1540925) in space group Pnnm, lies 39 meV per atom below the crystal.", "In r²SCAN, a gap as narrow as this crystal's is often half the real one, or less."]}, "run_times": {"this_property": ["Our DFT code, r²SCAN DFPT permittivity and Born charges with their ground state (4 atoms, 243 k-points, 1,125-point k-mesh for the density and further k-points of its own for the field's response): 40 s on 4 vCPUs (AMD EPYC 7R32).", "Our DFT code, RPA@r²SCAN dielectric matrix at one q-point with its ground state (4 atoms, 9 k-points, 802 empty bands, 150 eV screening cutoff): 6 s on 4 vCPUs (AMD EPYC).", "Our DFT code, DD-RSH-CAM single point (4 atoms, 243 k-points): 13 s on 16 vCPUs (Intel Xeon 6975P-C).", "Our DFT code, DD-RSH-CAM's screened stand-in single point with band energies (4 atoms, 243 k-points, bands at 4 k-points): 53 s on 16 vCPUs (Intel Xeon).", "Our DFT code, r²SCAN single point (4 atoms, 100 k-points): 4 s on 4 vCPUs (Intel Xeon).", "Our DFT code, HSE06 single point with band energies (4 atoms, 243 k-points, bands at 4 k-points): 24 s on 16 vCPUs (AMD EPYC).", "Our DFT code, r²SCAN single point with band energies (4 atoms, 243 k-points, bands at 4 k-points): 5 s on 4 vCPUs (AMD EPYC).", "Our DFT code, r²SCAN DFPT Γ-point phonons, permittivity and Born charges with their ground state (4 atoms, 243 k-points, 1,125-point k-mesh for the density and further k-points of its own for the field's response): 52 s on 4 vCPUs (Intel Xeon).", "Our DFT code, r²SCAN DFPT Γ-point phonons with their ground state (4 atoms, 972 k-points): 53 s on 4 vCPUs (Intel Xeon Platinum 8259CL).", "pydefect, finite-size charge corrections, 18 runs: 2 to 4 s each on 4 vCPUs (AMD EPYC), summing to 54 s.", "Its runs, timed or not, include those on the perfect crystal, and the semilocal search for the defect's structures."]}}